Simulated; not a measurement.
{"formula": "Sc2Si2O7", "space_group": "Fd-3m", "property": "point defect", "of": {"defect": "Cl on O's site", "site": ["O", "48f", 0.4261, 0.125, 0.125]}, "method": {"name": "HSE06 supercell at one k-point, with the atoms held where r²SCAN left them after a search in PBEsol, and corrected for its size", "program": "VASP 6.6.1, with our DFT code for the band gap and the permittivities, and pydefect 0.10.1 for the correction", "known_error": "Twenty donors' levels were 0.13 eV from measured ones on average, but the eight deeper than 0.1 eV were 0.3 off and the worst 1.2."}, "notes": ["Only the nearest neighbours are listed, so longer bonds may be left out.", "The remaining notes are on the crystal's structure and ground state.", "The measured crystal that matches it was made under high pressure, and may be only metastable at normal pressure.", "A real form can lie above another if it is made at high pressure or temperature. DFT can also misrank two forms, as r²SCAN puts rutile above anatase, and hcp Co above bcc.", "The gap in r²SCAN is typically 20 to 30% too narrow, by our tests."], "caution": "Some of these results are doubtful; see the notes after them.", "values": {"host_band_gap_eV": 5.67, "stable_charges": [1, 0], "further_charges_may_be_stable": true, "transition_levels": [{"charges": "+1/0", "above_valence_band_eV": null, "below_conduction_band_eV": null}]}, "structure": {"origin_choice": 2, "cell": {"a": 9.286}, "sites": [["Sc", "16c", 0, 0, 0], ["Si", "16d", 0.5, 0.5, 0.5], ["O", "8a", 0.125, 0.125, 0.125], ["O", "48f", 0.4261, 0.125, 0.125]], "relaxed_in": "r²SCAN", "starting_structure": "a measured one from the Crystallography Open Database"}, "ground_state": {"method": "r²SCAN", "program": "our DFT code", "energy_above_hull_meV_per_atom": 68, "magnetic_order": "none"}, "notes_on_the_results": {"notes": ["Charges from +1 to −1 were calculated, in a supercell of 88 atoms whose images lie 9.3 Å apart. There, at one mean-value k-point, away from Γ, VASP relaxed ten defect structures with PBEsol, and then, with r²SCAN, the best at each charge that the defect held. A relaxation stops, often at its first step in the second functional, once it is predicted to gain under 4 meV more in the first or 8 meV in the second, and that gain is counted. One that runs out of steps may have up to 50 meV left. The size correction (after Kumagai and Oba) uses a static permittivity of 23. Of two sites it is on the one that is lowest at a charge of +1, by 2.12 eV in PBEsol. Its other charges were started only there, and on another site its levels may differ.", "VASP then ran HSE06 on two of the defect's structures and on the perfect cell, with the atoms held. Those are the states that were stable in r²SCAN or might become so, and the hybrid hasn't tested any other charge. The valence-band top is the perfect cell's highest level, moved by r²SCAN's step from its k-point to the true top, and the gap of 5.7 eV is HSE06's by our DFT code.", "As the Fermi level rises through the gap, the defect's charge goes from +1 to 0. (+1/0) isn't settled: at a charge of 0, the study in r²SCAN, with self-interaction taken out, traps its electron, and the hybrid binds it less than that study does, and by under 0.6 eV if at all, on a structure from that study. It isn't known whether the defect can turn negative.", "Counting from the valence-band top, the study from r²SCAN's energies, in the same gap, has (+1/0) at 4.88 eV. That study's energy at a charge of 0 isn't plain r²SCAN's, whose self-interaction tends to spread a carrier. The trapped electron's energy is taken from its orbital, as calculated in the same structure without that carrier.", "At a charge of +1, it has 2 Si at 2.11 Å, 4 O at 2.51 Å and 2 Sc at 2.52 Å, where O had 2 Si at 1.78 Å, 2 Sc at 2.32 Å and 4 O at 2.42 Å.", "With self-interaction taken out, the study in r²SCAN traps an electron 0.79 eV from the conduction-band bottom, at a charge of 0. Methods can differ by half an eV or more on such a carrier, even on one structure.", "At a charge of −1 the extra electrons spread widely from each of the search's usual starting structures that settled in PBEsol, whose conduction band lies too low. A DX centre isn't ruled out.", "These further numbers aren't settled. A state at a charge of 0 isn't counted, since a carrier is bound less than in r²SCAN with its self-interaction taken out. If it is counted, then by HSE06's own states, at +1 and 0, (+1/0) lies 0.39 eV below the conduction-band bottom. The energy of so spread an electron depends on the cell. At its one k-point, the perfect crystal's lowest empty level lies 0.08 eV above the conduction-band bottom, and the electron gains up to 0.16 eV by exchange with itself.", "No starting structure put a second electron into the first one's distortion, so a state with two may lie lower than any here, which would deepen its level or add one.", "HSE06 often makes so wide a gap too narrow, by a few tenths of an eV or, in the widest, by over 2 eV, so levels may lie further from one edge or both than is given, and one just inside the true gap may be missed.", "The remaining notes are on the crystal's structure and ground state.", "The crystal lies 68 meV per atom above another structure of this formula, a measured one (COD 1528085) in space group C2/m."]}, "run_times": {"this_property": ["Our DFT code, r²SCAN single point (22 atoms, 4×4×4 k-mesh): 7 s on 4 vCPUs (AMD EPYC).", "Our DFT code, HSE06 single point with band energies (22 atoms, 3×3×3 k-mesh, bands at 3 k-points): 28 s on 16 vCPUs (AMD EPYC).", "Our DFT code, r²SCAN single point with band energies (22 atoms, 5×5×5 k-mesh, bands at 4 k-points): 4 s on 4 vCPUs (Intel Xeon 6975P-C).", "Our DFT code, r²SCAN DFPT Γ-point phonons, permittivity and Born charges with their ground state (22 atoms, 4×4×4 k-mesh, further k-points of its own for the field's response): 33 s on 16 vCPUs (AMD EPYC).", "pydefect, finite-size charge corrections, 13 runs: 2 to 5 s each on 4 vCPUs (AMD EPYC), summing to 31 s.", "Its runs, timed or not, include those on the perfect crystal, and the semilocal search for the defect's structures."]}}